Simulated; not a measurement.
{"formula": "CsCmO3", "space_group": "Pm-3m", "property": "electric field gradients and quadrupole couplings", "method": {"name": "r²SCAN", "program": "dft", "known_error": "In our tests on 74 crystals, none a known magnet or with a U, 83 quadrupole couplings lay typically 10% from the measured ones, but small ones can be far off, and in four salts with nearly degenerate d orbitals Fe's Mössbauer splittings were mostly 1.6 to 3 times too large."}, "notes": ["The gradients are for atoms at rest. Vzz is the tensor's principal value of largest size. A coupling is the size of eQVzz/h, for the isotope's tabulated quadrupole moment Q (Stone, IAEA, INDC(NDS)-0833, 2021).", "Spin–orbit coupling is left out, which can move the gradients at and beside Cm. In our tests it moved some heavy elements' by next to nothing, and Bi's in Bi₂Se₃ by over half.", "The gradients are those of the magnetic state, whose order, uneven filling of the orbitals or slight distortion can give a site a gradient or an asymmetry that the structure's symmetry forbids. Where it makes a site's atoms differ, the largest is given. An NQR line leaves out the hyperfine field of that order, which would split it.", "The remaining notes are on the crystal's structure and ground state.", "Nearly all the compounds of Cm from which the hull is built are copies of like elements' compounds, so a missing competing phase is likelier than usual.", "A partly filled 5f shell has several states in r²SCAN, and a calculation can end in one that is up to 0.1 eV per atom above the lowest, with another gap and another ranking of the magnetic orders.", "The ground state's moments on curium are the spins alone, without the orbital moments that spin–orbit coupling brings. The real moments on curium, and their order, may be quite different, or they may vanish.", "r²SCAN can give a metal moments that are too large, or that the real one lacks, and can choose the wrong order."], "caution": "The crystal's structure or ground state is in some doubt; see the notes after the results.", "structure": {"cell": {"a": 4.388}, "sites": [["Cs", "1a", 0, 0, 0], ["Cm", "1b", 0.5, 0.5, 0.5], ["O", "3c", 0, 0.5, 0.5]], "relaxed_in": "r²SCAN", "starting_structure": "a guess, made by putting other elements into a known structure and scaling its cell"}, "values": {"sites": {"Cs": {"Vzz_1e21_V_per_m2": 0.0}, "Cm": {"Vzz_1e21_V_per_m2": 0.0}, "O": {"Vzz_1e21_V_per_m2": 7.65, "asymmetry": 0.0, "Vzz_axis": "along ⟨100⟩ (towards a neighbouring Cm)", "isotope": "17O", "quadrupole_coupling_size_MHz": 4.73, "highest_NQR_line_MHz": 1.42}}}, "ground_state": {"method": "r²SCAN", "program": "dft", "energy_above_hull_meV_per_atom": 101, "magnetic_order": "ferromagnetic"}, "notes_on_the_results": {"notes": ["Among the atoms of O, Vzz lies along 3 different directions.", "By Löwdin's projections, O's p orbital along the axis of Vzz holds 1.42 electrons, and the two across it 1.64 each on average. These counts move charge from anions to cations, so they compare only between sites with like neighbours, and to about 0.03 electron. In our tests such counts followed large changes of a gradient, but not always those of about 10%.", "The remaining notes are on the crystal's structure and ground state.", "Another structure of this formula, one built by analogy with a form of CsPuO₃, in space group P4/mbm, lies 5 meV per atom below the crystal.", "r²SCAN puts the filled 5f levels of curium too high and the empty ones too low, which can close a gap, and then makes its magnetic order unreliable. Such salts are usually insulators, so the real crystal may well have a gap."]}, "run_times": {"this_property": ["r²SCAN single point with electric field gradients, 2 runs (5 atoms, spin-polarised): 51 s (2,000 k-points) and 73 s (4,394 k-points) on 4 vCPUs (Intel Xeon).", "r²SCAN single point (5 atoms, 11×11×11 k-mesh, spin-polarised): 33 s on 4 vCPUs (Intel Xeon).", "Together these used 10 vCPU-minutes."]}}